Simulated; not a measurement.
{"formula": "Zr2Pt", "space_group": "Pnma", "property": "electric field gradients and quadrupole couplings", "method": {"name": "r²SCAN", "program": "dft", "known_error": "These runs use's own PAW data, which differ from the ground state's."}, "notes": ["The gradients are for atoms at rest. Vzz is the tensor's principal value of largest size. A coupling is the size of eQVzz/h, for the isotope's tabulated quadrupole moment Q (Stone, IAEA, INDC(NDS)-0833, 2021). A site's number counts its element's sites in the structure's order.", "Spin–orbit coupling is left out, which can move the gradients at and beside Pt. In our tests it moved some heavy elements' by next to nothing, and Bi's in Bi₂Se₃ by over half.", "We haven't compared a gradient at Pt with measurement, so the known error doesn't cover it."], "caution": "Some of these results are doubtful; see the notes after them.", "structure": {"cell": {"a": 6.697, "b": 4.549, "c": 8.223}, "sites": [["Zr", "4c", 0.0091, 0.25, 0.1777], ["Zr", "4c", 0.1565, 0.25, 0.5846], ["Pt", "4c", 0.252, 0.25, 0.9096]], "relaxed_in": "r²SCAN", "starting_structure": "a calculated one from the Alexandria database"}, "values": {"sites": {"Zr1": {"Vzz_1e21_V_per_m2": -5.67, "asymmetry": 0.05, "isotope": "91Zr", "quadrupole_coupling_size_MHz": 24.1, "highest_NQR_line_MHz": 7.23}, "Zr2": {"Vzz_1e21_V_per_m2": 5.98, "asymmetry": 0.31, "isotope": "91Zr", "quadrupole_coupling_size_MHz": 25.4, "highest_NQR_line_MHz": 7.49}, "Pt": {"Vzz_1e21_V_per_m2": 10.6, "asymmetry": 0.4, "Vzz_axis": "towards a neighbouring Zr"}}}, "ground_state": {"method": "r²SCAN", "program": "dft", "energy_above_hull_meV_per_atom": 16, "magnetic_order": "none"}, "notes_on_the_results": {"notes": ["By Löwdin's projections in the DFT code, Pt's d orbitals hold 8.79 electrons, and dxy + dx²−y² − (dxz + dyz)/2 − dz² is −0.01, with z along the axis of Vzz. These counts move charge from anions to cations, so they compare only between sites with like neighbours, and to about 0.03 electron. A positive imbalance makes Vzz more positive, but uneven p orbitals, which aren't counted, often outweigh it.", "The gradient at Pt is what is left of large parts that cancel.", "At Zr1 and Zr2, a coarser mesh of k-points may change the gradient by up to a quarter, or by 0.04 × 10²¹ V/m² where it is small.", "The remaining notes are on the crystal's structure and ground state.", "The crystal lies 16 meV per atom above another structure of this formula, one built by analogy with a form of Zr₂Ni, in space group I4/mcm."]}, "run_times": {"this_property": ["r²SCAN single point with electric field gradients (12 atoms, 756 k-points): 2.7 min on 4 vCPUs (Intel Xeon).", "r²SCAN single point with electric field gradients on a coarser k-mesh as a check (12 atoms, 360 k-points): 62 s on 4 vCPUs (Intel Xeon).", "r²SCAN single point (12 atoms, 360 k-points): 12 s on 16 vCPUs (AMD EPYC).", "Together these used 18 vCPU-minutes."]}}